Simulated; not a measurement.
{"formula": "InSb", "space_group": "F-43m", "property": "the elastic constants, and the bulk, shear and Young's moduli", "method": {"name": "small strains, starting from the crystal as relaxed in vdW-DF3-opt2", "program": "VASP 6.6.1", "run_in": "vdW-DF3-opt2", "as_run": ["VASP strained the relaxed crystal, in vdW-DF3-opt2."], "in_general": "The cell is strained slightly along each independent direction, its atoms are relaxed, and the elastic constants are read from the stresses, in the ground state's own method and magnetic order. The moduli are Hill's means for a dense polycrystal at 0 K. They say how a perfect crystal gives at first, and nothing of when it yields or breaks. Our DFT code, VASP or ABINIT gives the forces and stresses, and our own scripts fit the constants to them. Outside our DFT code they also relax the atoms, and they correct VASP's stress for its cutoff."}, "notes": ["VASP strained the relaxed crystal, in vdW-DF3-opt2."], "structure": {"cell": {"a": 6.573}, "sites": [["In", "4a", 0, 0, 0], ["Sb", "4c", 0.25, 0.25, 0.25]], "relaxed_in": "vdW-DF3-opt2", "starting_structure": "a measured one from the Crystallography Open Database"}, "values": {"bulk_modulus_in_GPa": 39, "shear_modulus_in_GPa": 19, "Young's_modulus_in_GPa": 50}, "notes_on_the_results": {"notes": ["Elastic constants in GPa (atoms relaxed under strains of about 2%): C₁₁ = 56.4, C₁₂ = 31.0, C₄₄ = 25.6.", "A polycrystal, by Hill's mean: bulk modulus 39.5 GPa, shear modulus 19.3 GPa, Young's modulus 49.8 GPa, Poisson's ratio 0.29."]}, "run_times": {"this_calculation": ["The learned potential PET-OMat, finite-difference Hessian to precondition DFT's relaxation, 2 runs (2 atoms): 10 s each on 4 vCPUs (AMD EPYC).", "VASP, vdW-DF3-opt2 relaxation in a fixed cell for the elastic constants, 2 runs (2 atoms, 18×18×18 k-mesh): 3.5 min (2 steps) and 5.2 min (3 steps) on 16 vCPUs (AMD EPYC).", "Together these used 2.4 vCPU-hours."]}}